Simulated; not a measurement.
{"formula": "Ag9Al2Sn", "space_group": "P4/mmm", "property": "electric field gradients and quadrupole couplings", "method": {"name": "r²SCAN", "program": "dft", "known_error": "In our tests on 74 crystals, 83 quadrupole couplings of various elements lay typically 10% from the measured ones, and within 25% four times in five, though small ones can be far off."}, "notes": ["Spin–orbit coupling is left out, which can move the gradients at and beside Sn. In our tests it moved some heavy elements' by next to nothing, and Bi's in Bi₂Se₃ by over half.", "The remaining notes are on the crystal's structure and ground state.", "r²SCAN puts grey tin, the reference for Sn, about 0.1 eV per atom too far below white tin, the metal (against the real difference in Mehl et al., arXiv:2010.07168). So a metal's formation energy can be about 0.1 eV too high for each Sn atom, as our fit to measured intermetallics also finds, with a wide scatter. That changes its energy above the hull only where elemental Sn is a competing phase."], "caution": "Some of these results are doubtful; see the notes after them.", "values": {"sites": null}, "structure": {"cell": {"a": 4.1, "c": 12.417}, "sites": [["Ag", "1a", 0, 0, 0], ["Ag", "2e", 0, 0.5, 0.5], ["Ag", "2g", 0, 0, 0.3387], ["Ag", "4i", 0, 0.5, 0.1782], ["Al", "2h", 0.5, 0.5, 0.3379], ["Sn", "1c", 0.5, 0.5, 0]], "relaxed_in": "r²SCAN", "starting_structure": "a calculated one from the Alexandria database"}, "ground_state": {"method": "r²SCAN", "program": "dft", "energy_above_hull_meV_per_atom": 58, "magnetic_order": "none"}, "notes_on_the_results": {"notes": ["The gradients are for atoms at rest. Vzz is the tensor's principal value of largest size, in 10²¹ V/m², and η its asymmetry. C_Q is the size of eQVzz/h, for ²⁷Al, which has spin 5/2 and Q = +146.6 mb (Stone, IAEA, INDC(NDS)-0833, 2021). A site's number counts its element's sites in the structure's order. None is given as a value, since a gradient at Al didn't settle.", "The gradient at Al didn't settle, since its Vzz of about −0.16 changes by 0.06 on a coarser mesh of k-points.", "Vzz at other sites: Ag1 −1.48, Ag2 −3.13, Ag3 −3.46, Ag4 −2.99, Sn +2.08.", "At another element's site that isn't called unsure, a coarser mesh of k-points may change the gradient by up to a quarter, or by 0.04 × 10²¹ V/m² where it is small."]}, "run_times": {"this_property": ["r²SCAN single point with electric field gradients (12 atoms, 968 k-points): 11 s on 16 vCPUs (AMD EPYC).", "r²SCAN single point with electric field gradients (12 atoms, 432 k-points): 38 s on 4 vCPUs (Intel Xeon).", "Together these used 5.5 vCPU-minutes."]}}